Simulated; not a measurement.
{"formula": "AgCdCr4Se8", "space_group": "F-43m", "property": "magnetic moments under pressure", "method": {"name": "r²SCAN, from cells of slightly less and more volume with the shape and atoms relaxed, at 0 K", "program": "dft", "known_error": "In our tests of r²SCAN on three strongly magnetic metals, the net moment's fall with pressure was within 12% of the measured one in two of them, but three times too small in YFe₂, and in 29 crystals whose d ln m/d ln V was 1 or more, another meta-GGA found no magnetic order in half, and typically differed by a factor of two in the rest."}, "notes": ["The remaining notes are on the crystal's structure and ground state.", "Without a U, r²SCAN can turn an insulating sulfide or selenide with moments into a metal, as r²SCAN did GaV₄S₈ in our tests, though most such metals had no gap in HSE06 either.", "r²SCAN can give a metal moments that are too large, or that the real one lacks, and can choose the wrong order."], "values": {"log_moment_slope_with_log_volume": 0.56, "hydrostatic_bulk_modulus_GPa": 71.8}, "structure": {"cell": {"a": 10.746}, "sites": [["Ag", "4a", 0, 0, 0], ["Cd", "4c", 0.25, 0.25, 0.25], ["Cr", "16e", 0.6265, 0.6265, 0.6265], ["Se", "16e", 0.3896, 0.3896, 0.3896], ["Se", "16e", 0.8615, 0.8615, 0.8615]], "relaxed_in": "r²SCAN", "starting_structure": "a calculated one from the Materials Project"}, "ground_state": {"method": "r²SCAN", "program": "dft", "energy_above_hull_meV_per_atom": 4, "magnetic_order": "ferromagnetic"}, "notes_on_the_results": {"notes": ["With 2% less and more volume (steps of 0.02 in ln V), and the shape and atoms relaxed, in the same magnetic order, the pressure changes by +1.50 and −1.37 GPa, which is a bulk modulus of 71.8 GPa.", "The integral of the spin density's size, which is 1.07 μB per atom, changes by −1.11% when squeezed and by +1.13% when stretched, so d ln m/d ln V is 0.56. The net moment changes by +0.001 and −0.002 μB per formula unit.", "The remaining notes are on the crystal's structure and ground state.", "The ground state's Fermi level lies about 0.3 eV below a gap of about 0.7 eV, with 1 hole between them for every 14 atoms."]}, "run_times": {"this_property": ["r²SCAN relaxation in a fixed cell, 3 runs (14 atoms, 7×7×7 k-mesh, spin-polarised): from 37 s (1 step) to 71 s (3 steps) on 16 vCPUs (Intel Xeon), summing to 2.8 min."]}}